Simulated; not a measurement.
{"formula": "Li3Co(BO3)2", "space_group": "P-1", "property": "relaxed structure and formation energy", "method": {"name": "r²SCAN+U (U = 2.3 eV on Co)", "program": "dft", "known_error": "On oxides and halides with a U in our tests, it missed measured formation enthalpies by 0.03 eV per atom and volumes by 1% on average. Its competing phases and elements may have used any of our builds. Put on one zero, their energies agreed within 0.13 meV per atom in nine of ten, but about one magnetic run in fifty ended in another state."}, "notes": ["A learned potential took the relaxation's first steps, and DFT finished it. No distortion of lower symmetry was looked for, except any that an order of spins or orbitals brings, so the crystal may be unstable against one.", "The hull is built from a list of measured and predicted phases of these elements, in the same method. Most of those were relaxed by a learned potential and then loosely by DFT, which in a few left the potential's cell as it was.", "The energies of the metals with a U, and of O₂, F₂ and Cl₂, each have a shift that is fitted to measured formation enthalpies.", "A label such as Li1 counts that element's sites, in the structure's order.", "The formation energy is relative to bcc Li, Co's fitted energy, α-rhombohedral B and O₂'s fitted energy.", "Its gap is called direct or indirect in the zone of the magnetic cell, which is twice as large as the crystal's primitive cell and folds its bands.", "In our tests on oxides, the gap in r²SCAN with a U missed measured ones by 0.5 eV on average, and was about as often too wide as too narrow.", "r²SCAN+U can choose the wrong magnetic order, or give one to a crystal that really has none."], "caution": "Some of these results are doubtful; see the notes after them.", "structure": {"cell": {"a": 4.976, "b": 6.197, "c": 7.831, "alpha": 75.05, "beta": 89.27, "gamma": 89.04}, "sites": [["Li", "2i", 0.161, 0.2564, 0.3977], ["Li", "2i", 0.1792, 0.9623, 0.7405], ["Li", "2i", 0.3226, 0.0967, 0.0759], ["Co", "2i", 0.3526, 0.4477, 0.7369], ["B", "2i", 0.166, 0.6753, 0.093], ["B", "2i", 0.3422, 0.831, 0.4278], ["O", "2i", 0.1147, 0.3203, 0.9101], ["O", "2i", 0.1991, 0.9897, 0.3152], ["O", "2i", 0.2346, 0.7242, 0.5938], ["O", "2i", 0.2852, 0.5125, 0.2279], ["O", "2i", 0.3072, 0.8271, 0.9737], ["O", "2i", 0.3908, 0.2242, 0.6058]], "relaxed_in": "r²SCAN+U (U = 2.3 eV on Co)", "before_relaxation": {"source": "a calculated one from the Alexandria database", "space_group": "P-1", "cell": {"a": 5.018, "b": 6.389, "c": 8.017, "alpha": 73.53, "beta": 88.92, "gamma": 88.81}, "sites": [["Li", "2i", 0.1652, 0.2581, 0.395], ["Li", "2i", 0.1799, 0.959, 0.7388], ["Li", "2i", 0.3218, 0.0969, 0.073], ["Co", "2i", 0.3511, 0.4438, 0.7292], ["B", "2i", 0.1674, 0.6794, 0.0948], ["B", "2i", 0.3425, 0.8319, 0.4283], ["O", "2i", 0.1131, 0.3228, 0.9046], ["O", "2i", 0.2034, 0.9938, 0.317], ["O", "2i", 0.2331, 0.7226, 0.5929], ["O", "2i", 0.2924, 0.5187, 0.2281], ["O", "2i", 0.3013, 0.8345, 0.9748], ["O", "2i", 0.3912, 0.2245, 0.6053]]}}, "values": {"formation_energy_eV_per_atom": -2.249, "energy_above_hull_meV_per_atom": 75, "band_gap_eV": 1.71, "gap_is_direct": true, "least_direct_gap_eV": 1.71, "density_g_per_cm3": 2.81, "volume_Å3_per_atom": 9.72, "magnetic_order": "antiferromagnetic", "kind_of_order_is_decided_in_this_method": true, "net_moment_μB_per_formula_unit": 0.0, "dimensions_of_bonding": 3, "is_polar": false, "nearest_neighbours_Å": {"B–O": 1.34, "Co–O": 1.82, "Li–O": 1.9}, "neighbours": {"Li1 and Li3": "4 O at 1.90 to 2.03 Å [LiO₄ tetrahedron, angles 99 to 124°]", "Li2": "4 O at 1.91 to 2.10 Å [LiO₄ tetrahedron, angles 94 to 123°]", "Co": "4 O at 1.82 to 1.93 Å [CoO₄ tetrahedron, angles 98 to 125°]", "B1 and B2": "3 O at 1.34 to 1.40 Å", "O1 and O4": "1 B at 1.39 to 1.40 Å, 1 Co at 1.82 to 1.86 Å and 1 Li at 1.90 to 1.93 Å", "O2 and O5": "1 B at 1.34 Å and 3 Li at 1.91 to 2.03 Å", "O3 and O6": "1 B at 1.40 Å, 1 Co at 1.88 to 1.93 Å and 2 Li at 1.97 to 2.10 Å"}, "shortest_distances_of_other_pairs_Å": {"Li–Li": 2.56, "Li–Co": 2.97, "Co–Co": 3.87}, "lowest_mixture_of_other_formulas": [{"formula": "LiBO2", "space_group": "I-42d", "share_of_atoms": 0.667, "formation_energy_eV_per_atom": -2.636, "structure_is_from": "the Materials Project"}, {"formula": "LiCoO2", "space_group": "R-3m", "share_of_atoms": 0.333, "formation_energy_eV_per_atom": -1.699, "structure_is_from": "the Materials Project"}], "energy_above_that_mixture_meV_per_atom": 75}, "notes_on_the_results": {"notes": ["Through its 4 O, Li1 shares an edge with 1 Li, and corners with 2 Li (Li–O–Li 91 to 104°), 3 Co and 4 B. Through its 4 O, Li2 shares an edge with 1 Li, and corners with 4 Li (Li–O–Li 91 to 101°), 2 Co and 4 B. Through its 4 O, Li3 shares an edge with 1 Li, and corners with 4 Li (Li–O–Li 95 to 104°), 1 Co and 4 B. Through its 4 O, Co shares corners with 6 Li and 4 B. Through its 3 O, B1 shares corners with 5 Li and 2 Co. Through its 3 O, B2 shares corners with 7 Li and 2 Co.", "No other structure of this formula was found to lie lower.", "Occupations of the d shells' natural orbitals, out of 1 for each spin, with U = 2.3 eV on Co: Co, majority 1.00 × 2, 0.99 × 3 and minority 1.00, 0.34, 0.25, 0.20, 0.14.", "The electrons with a U may settle in several states, and this is the lowest that a search found in this cell."]}, "run_times": {"relaxation_and_ground_state": ["The learned potential PET-OMat, first guess at the structure, which DFT may not use (24 atoms): 12 s on 4 vCPUs (Intel Xeon).", "r²SCAN+U single point, 29 runs (spin-polarised): from 7 s (24 atoms, 36 k-points, light settings) to 91 s (48 atoms, 96 k-points) on 16 vCPUs, summing to 7.8 min.", "r²SCAN+U single point (24 atoms, 36 k-points, light settings): 14 s on 4 vCPUs (Intel Xeon).", "r²SCAN+U search for the lowest filling of the orbitals (24 atoms, 18 k-points, spin-polarised, light settings): 2.6 min on 4 vCPUs (Intel Xeon).", "r²SCAN+U search for the lowest filling of the orbitals (48 atoms, 8 k-points, spin-polarised, light settings): 33 s on 16 vCPUs (Intel Xeon).", "r²SCAN+U relaxation (24 atoms, 48 k-points, spin-polarised, 8 steps): 32 s on 16 vCPUs (Intel Xeon).", "r²SCAN+U single point with band energies, 2 runs (48 atoms, 96 k-points, spin-polarised): 1.7 min (bands at 124 k-points) and 1.7 min (bands at 45 k-points) on 16 vCPUs (Intel Xeon).", "Together these used 3.5 vCPU-hours."]}}